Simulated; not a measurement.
{"material": "amorphous SiO₂/largely crystalline HfO₂ with an oxide layer of 50% Gd and 50% Ho", "family": "dipole layers between amorphous silica and largely crystalline hafnia", "design": {"dopant": "Ho", "codopant": "Gd", "share": 50}, "added_cations_1e14_per_cm2": {"Gd": 3.63, "Ho": 3.63}, "method": "Learned potentials made this structure. NEP89 quenched the two films, and PET-MAD relaxed them, and then, with every mass set to 25 u, melted the middle of the stack at 5000 K, held it at 3200 K for 4.5 ps, cooled it to 1400 K in 9 ps and then to 100 K, and relaxed it. r²SCAN in VASP at 420 eV (PAW, Γ point, dipole correction) then relaxed it for up to 12 steps, towards 0.12 eV/Å. Atoms tagged 0 stayed where the potentials put them, and those tagged 2 moved as one body. A threshold shift is the vacuum step of a blank, which is the same stack with a layer of HfO₂, less this stack's. The learned potential is poor for open 4f shells, so it melted Y in place of Gd, and only the DFT relaxation tells the two apart. There Gd is trivalent, with its 4f electrons held in the core, so their levels are left out of the gap. The learned potential is poor for open 4f shells, so it melted Y in place of Ho, and only the DFT relaxation tells the two apart. There Ho is trivalent, with its 4f electrons held in the core, so their levels are left out of the gap. Our DFT code has no PAW file of Eu, Gd or Yb with 4f in the core, so VASP calculated these cells. The undoped ones are our DFT code's.", "check_against_measurements": "This method missed its check: for six elements, differences between mean shifts were 0.32 V off, where 0.25 was allowed and predicting no change gives 0.44. That supports a large change's direction, and not its size. The other quantities are unchecked. Measured with Gd alone, in other stacks: about −0.35 V from a cap of unknown dose, though +0.11 V without the gate's silicon overlayer (Caraveo-Frescas et al., Applied Physics Letters, 2012). No measured shift was compared for Ho.", "limits": "There is no silicon channel, gate metal or fixed charge, and the layer was put at the interface by hand. The potentials have no explicit long-range electrostatics. PET-MAD's energies favour large dipoles more than r²SCAN's do, so it probably exaggerates differences between layers. The slab's free faces can set its gap. The melt's height is fixed by an assumed volume for each oxide, which the added thickness mostly repeats.", "note": "This is one small glass. Its step scatters from glass to glass by 0.6 to 1.2 V, depending on the layer, so only the mean of many is a prediction. A state's shares are of its weight inside VASP's PAW spheres, and another division would give other shares.", "caution": "Some of these results are doubtful; see the notes after them.", "zero_of_the_shifts": "The blank only adds HfO₂ to HfO₂, which should shift nothing, yet its vacuum step lies 0.26 ± 0.05 V from that of the stack with no layer, for an unknown cause. So the zero of these shifts is unsure by about that much, and those from the blank were mostly more negative than the measured ones.", "threshold_shift_of_all_cells_V": {"mean": -0.358, "standard_error": 0.07, "cells": 127, "mean_from_the_stack_with_no_layer": -0.099}, "r2SCAN": {"vacuum_step_hafnia_less_silica_eV": -1.555, "slab_gap_eV": 3.679, "highest_filled_state_shares": {"O": 0.95, "Si": 0.01, "Hf": 0.0, "Ho": 0.04, "Gd": 0.01}, "lowest_empty_state_shares": {"O": 0.14, "Si": 0.0, "Hf": 0.86, "Ho": 0.0, "Gd": 0.0}, "threshold_shift_V": -0.122, "largest_force_left_eV_per_angstrom": 0.223, "dopants": {"Gd": {"effective_coordination_number": 5.27, "oxygen_bond_angstrom": 2.268, "share_of_its_oxygens_on_Si": 0.35, "share_of_its_oxygens_on_Hf": 0.6}, "Ho": {"effective_coordination_number": 5.35, "oxygen_bond_angstrom": 2.274, "share_of_its_oxygens_on_Si": 0.53, "share_of_its_oxygens_on_Hf": 0.42}}, "Si_O_Si_bridges": 42, "oxygens_on_one_Si": 12, "O_O_bonds": 0}, "structure_from_the_learned_potentials": {"cell_angstrom": [10.5, 10.5, 29.0], "elements": "O O O O Si O O Si Si Si O O Si O O O O Si Si O O O O O Si Si O Si O O O O O Si Si Si O Si Si Si Si O O O O O O Si O O O O O O O O O O Si Si Si O O Si O O Si O O O Si O O O Hf O O Hf O O O Hf O O Hf O Hf Hf O O O O Hf Hf Hf O O O Hf Hf O O O O O O O Hf Hf Hf Hf O O Hf Hf O O O O Hf O O Hf Hf O Hf O Hf O O O Hf O O O O O O Hf O O O O O Ho O Gd Ho O O O O Gd Ho O O O O O Gd Ho O Gd O", "tags": "01001011111001110110111010011010100000000111001001101010000100000110111021211212122221222112111221122222221111111222111112112112121212122222121111111111111111111111", "positions_angstrom": [[6.782, 2.084, 7.341], [7.748, 7.853, 10.528], [2.41, 1.189, 8.138], [6.141, 0.869, 5.101], [1.399, 6.173, 12.715], [6.708, 7.78, 6.369], [2.216, 5.267, 11.578], [0.066, 2.068, 10.802], [9.959, 4.992, 9.573], [7.408, 8.475, 11.988], [2.001, 5.56, 14.148], [4.824, 8.987, 5.222], [7.979, 6.825, 6.788], [5.42, 1.43, 12.322], [4.539, 5.68, 10.254], [10.22, 6.577, 10.092], [10.348, 5.186, 8.023], [2.518, 0.446, 9.602], [8.652, 6.912, 9.63], [9.706, 1.882, 7.743], [1.513, 1.271, 10.588], [7.157, 7.355, 13.102], [8.315, 5.274, 9.679], [5.014, 4.557, 7.538], [5.415, 0.39, 11.073], [10.426, 5.354, 6.407], [1.465, 5.712, 5.956], [1.241, 4.803, 15.355], [2.095, 9.42, 9.208], [2.702, 5.34, 8.233], [10.499, 3.585, 10.155], [10.083, 3.88, 5.851], [10.279, 2.131, 12.352], [9.359, 0.531, 8.578], [7.016, 2.098, 5.728], [4.957, 0.007, 5.829], [5.346, 5.989, 5.279], [6.513, 0.741, 8.198], [1.21, 9.049, 7.861], [5.143, 7.518, 5.889], [9.977, 2.309, 6.197], [6.166, 9.549, 11.63], [9.189, 8.245, 15.0], [2.32, 4.838, 16.618], [9.336, 6.486, 5.912], [7.905, 10.429, 8.216], [3.821, 0.173, 10.616], [2.366, 6.455, 7.106], [0.948, 1.643, 5.862], [8.81, 9.244, 12.436], [6.094, 1.012, 9.737], [7.331, 5.355, 6.977], [10.314, 5.872, 12.825], [8.602, 1.874, 5.388], [3.62, 3.585, 9.788], [1.222, 7.476, 7.652], [6.362, 3.542, 5.328], [3.753, 7.246, 6.752], [2.174, 0.802, 6.542], [3.594, 4.548, 11.144], [5.979, 4.816, 6.258], [10.334, 9.829, 8.137], [5.356, 10.391, 7.427], [4.13, 4.898, 8.854], [1.809, 9.721, 6.514], [1.059, 3.171, 15.152], [4.438, 2.337, 13.261], [3.577, 0.885, 5.722], [9.489, 1.052, 10.093], [3.169, 1.413, 13.738], [9.276, 9.548, 13.957], [8.545, 7.534, 8.107], [7.662, 5.78, 22.072], [0.337, 4.865, 18.748], [2.41, 6.899, 22.369], [0.548, 7.397, 17.952], [5.402, 4.226, 17.754], [9.412, 1.647, 22.37], [9.493, 9.806, 20.064], [7.66, 8.306, 21.88], [2.597, 0.324, 16.698], [4.16, 4.315, 23.469], [4.152, 3.058, 21.886], [5.911, 8.271, 23.832], [2.41, 1.65, 22.37], [8.306, 0.224, 14.519], [5.912, 6.897, 22.364], [4.16, 9.564, 23.467], [2.413, 5.465, 23.899], [0.784, 9.982, 18.404], [7.934, 7.662, 17.969], [0.657, 8.305, 21.883], [7.882, 8.484, 19.797], [4.136, 9.167, 16.507], [4.352, 3.49, 19.65], [5.914, 5.463, 23.893], [0.659, 3.056, 21.888], [4.482, 9.945, 18.694], [5.888, 0.931, 18.255], [5.912, 1.648, 22.369], [9.411, 3.02, 23.841], [2.408, 8.272, 23.838], [5.911, 0.212, 23.896], [2.412, 0.214, 23.897], [4.16, 0.533, 22.077], [7.66, 3.056, 21.885], [7.846, 5.082, 18.868], [0.656, 8.479, 19.794], [7.467, 3.402, 19.768], [0.837, 3.269, 19.769], [3.977, 8.17, 19.682], [5.695, 0.121, 16.394], [7.497, 2.271, 17.911], [0.66, 9.561, 23.468], [7.661, 9.56, 23.466], [9.412, 0.21, 23.897], [7.32, 5.622, 16.282], [2.441, 9.567, 20.179], [6.002, 7.58, 19.999], [9.542, 0.685, 18.578], [9.449, 7.224, 20.236], [7.662, 0.531, 22.079], [2.18, 5.996, 18.292], [6.144, 6.145, 17.991], [9.41, 8.269, 23.835], [2.526, 0.546, 18.787], [2.219, 7.054, 20.202], [7.662, 4.314, 23.465], [5.894, 1.893, 20.122], [9.41, 5.463, 23.895], [5.868, 4.492, 20.347], [0.662, 4.312, 23.472], [2.482, 1.944, 20.272], [5.91, 3.023, 23.837], [4.193, 6.332, 18.702], [0.662, 0.529, 22.078], [0.663, 5.778, 22.079], [2.41, 3.022, 23.842], [9.413, 6.897, 22.366], [4.152, 8.308, 21.883], [0.775, 1.92, 18.313], [4.16, 5.782, 22.078], [9.35, 2.309, 20.09], [2.593, 4.401, 19.578], [3.025, 2.34, 15.892], [2.876, 8.162, 17.725], [9.35, 5.992, 17.628], [8.64, 5.97, 14.117], [2.893, 8.899, 14.99], [9.442, 10.362, 16.81], [4.151, 3.707, 12.41], [0.337, 10.092, 14.139], [7.546, 9.241, 16.337], [9.695, 2.078, 14.311], [4.978, 2.851, 14.742], [10.331, 5.523, 15.71], [4.043, 2.022, 18.099], [7.422, 10.176, 18.653], [5.603, 7.831, 16.746], [6.71, 3.55, 16.008], [0.889, 9.12, 16.342], [1.789, 7.736, 12.558], [2.264, 9.701, 13.106], [8.288, 3.668, 14.527]]}, "structure_after_r2SCAN": {"cell_angstrom": [10.5, 10.5, 29.0], "elements": "O O O O Si O O Si Si Si O O Si O O O O Si Si O O O O O Si Si O Si O O O O O Si Si Si O Si Si Si Si O O O O O O Si O O O O O O O O O O Si Si Si O O Si O O Si O O O Si O O O Hf O O Hf O O O Hf O O Hf O Hf Hf O O O O Hf Hf Hf O O O Hf Hf O O O O O O O Hf Hf Hf Hf O O Hf Hf O O O O Hf O O Hf Hf O Hf O Hf O O O Hf O O O O O O Hf O O O O O Ho O Gd Ho O O O O Gd Ho O O O O O Gd Ho O Gd O", "tags": "01001011111001110110111010011010100000000111001001101010000100000110111021211212122221222112111221122222221111111222111112112112121212122222121111111111111111111111", "positions_angstrom": [[6.782, 2.084, 7.341], [7.684, 7.894, 10.486], [2.41, 1.189, 8.138], [6.141, 0.869, 5.101], [1.378, 6.559, 12.557], [6.708, 7.78, 6.369], [2.215, 5.587, 11.483], [0.031, 2.109, 10.817], [9.939, 5.017, 9.562], [7.396, 8.634, 11.902], [2.022, 6.036, 14.002], [4.824, 8.987, 5.222], [7.979, 6.825, 6.788], [5.39, 1.692, 12.23], [4.559, 5.824, 10.146], [10.19, 6.604, 10.072], [10.348, 5.186, 8.023], [2.504, 0.463, 9.593], [8.62, 6.934, 9.631], [9.706, 1.882, 7.743], [1.482, 1.249, 10.618], [7.093, 7.604, 13.074], [8.292, 5.288, 9.671], [5.014, 4.557, 7.538], [5.406, 0.565, 11.059], [10.426, 5.354, 6.407], [1.465, 5.712, 5.956], [1.204, 5.33, 15.206], [2.11, 9.433, 9.203], [2.702, 5.34, 8.233], [10.5, 3.615, 10.145], [10.083, 3.88, 5.851], [10.271, 2.223, 12.364], [9.359, 0.531, 8.578], [7.016, 2.098, 5.728], [4.957, 0.007, 5.829], [5.346, 5.989, 5.279], [6.513, 0.741, 8.198], [1.21, 9.049, 7.861], [5.143, 7.518, 5.889], [9.977, 2.309, 6.197], [6.19, 9.753, 11.606], [9.167, 8.755, 14.97], [2.263, 5.45, 16.474], [9.336, 6.486, 5.912], [7.905, 10.429, 8.216], [3.801, 0.267, 10.642], [2.366, 6.455, 7.106], [0.948, 1.643, 5.862], [8.85, 9.348, 12.261], [6.061, 1.116, 9.695], [7.331, 5.355, 6.977], [10.306, 6.223, 12.71], [8.602, 1.874, 5.388], [3.592, 3.696, 9.878], [1.222, 7.476, 7.652], [6.362, 3.542, 5.328], [3.753, 7.246, 6.752], [2.174, 0.802, 6.542], [3.583, 4.829, 11.114], [5.979, 4.816, 6.258], [10.334, 9.829, 8.137], [5.356, 10.391, 7.427], [4.13, 4.898, 8.854], [1.809, 9.721, 6.514], [1.007, 3.705, 14.981], [4.469, 2.686, 13.15], [3.577, 0.885, 5.722], [9.482, 1.072, 10.093], [3.129, 1.876, 13.585], [9.233, 9.886, 13.741], [8.545, 7.534, 8.107], [7.564, 6.652, 21.74], [0.278, 5.711, 18.518], [2.312, 7.771, 22.037], [0.505, 8.212, 17.654], [5.44, 4.916, 17.63], [9.314, 2.519, 22.038], [9.372, 10.65, 19.692], [7.561, 9.178, 21.548], [2.52, 0.998, 16.439], [4.062, 5.187, 23.137], [4.053, 3.931, 21.554], [5.812, 9.144, 23.5], [2.311, 2.522, 22.038], [8.172, 0.554, 14.13], [5.814, 7.77, 22.032], [4.061, 10.436, 23.135], [2.314, 6.337, 23.567], [0.635, 10.793, 18.06], [7.781, 8.428, 17.707], [0.559, 9.177, 21.551], [7.78, 9.32, 19.489], [4.06, 9.898, 16.227], [4.279, 4.311, 19.364], [5.815, 6.335, 23.56], [0.56, 3.928, 21.556], [4.409, 10.724, 18.437], [5.761, 1.685, 17.989], [5.813, 2.52, 22.037], [9.313, 3.892, 23.508], [2.31, 9.144, 23.506], [5.812, 1.084, 23.563], [2.313, 1.086, 23.564], [4.061, 1.405, 21.745], [7.562, 3.928, 21.553], [7.779, 5.91, 18.643], [0.54, 9.321, 19.467], [7.344, 4.224, 19.464], [0.767, 4.092, 19.469], [3.891, 8.955, 19.372], [5.582, 0.876, 16.136], [7.478, 2.98, 17.682], [0.562, 10.433, 23.136], [7.563, 10.432, 23.134], [9.313, 1.082, 23.565], [7.237, 6.28, 16.038], [2.327, 10.378, 19.835], [5.9, 8.405, 19.726], [9.421, 1.583, 18.232], [9.353, 8.086, 19.916], [7.563, 1.403, 21.746], [2.115, 6.767, 18.041], [6.091, 6.916, 17.708], [9.311, 9.141, 23.503], [2.393, 1.351, 18.494], [2.129, 7.884, 19.886], [7.564, 5.186, 23.133], [5.788, 2.705, 19.815], [9.311, 6.335, 23.562], [5.776, 5.298, 20.128], [0.563, 5.184, 23.14], [2.383, 2.758, 19.965], [5.811, 3.895, 23.505], [4.142, 7.082, 18.409], [0.563, 1.401, 21.745], [0.564, 6.65, 21.747], [2.311, 3.895, 23.51], [9.314, 7.769, 22.034], [4.054, 9.18, 21.551], [0.703, 2.732, 18.026], [4.061, 6.654, 21.746], [9.266, 3.134, 19.773], [2.518, 5.213, 19.342], [2.972, 2.935, 15.624], [2.834, 8.913, 17.462], [9.286, 6.822, 17.343], [8.644, 6.326, 13.983], [2.806, 9.529, 14.763], [9.426, 11.547, 16.327], [4.24, 4.097, 12.373], [0.264, 10.476, 13.922], [7.435, 9.993, 16.054], [9.628, 2.41, 14.343], [4.99, 3.25, 14.61], [10.302, 6.06, 15.532], [3.936, 2.781, 17.804], [7.337, 10.942, 18.267], [5.517, 8.571, 16.444], [6.661, 4.166, 15.807], [0.876, 9.85, 16.071], [1.717, 8.122, 12.34], [2.16, 10.15, 12.776], [8.334, 4.101, 14.446]]}, "notes_on_the_results": {"known_limit": "Where our DFT code holds a lanthanide's 4f shell in the core, it uses pslibrary's PAW files with an added f projector. That projector was set by agreement with VASP, so a repeat in VASP isn't wholly independent. "}, "run_times": ["melt and quench of 2 cells with the learned potential PET-MAD, 64 runs (164 atoms): 2,110 to 5,670 s each on 4 vCPUs (AMD EPYC, Intel Xeon).", "r²SCAN relaxation in VASP, 128 runs (164 atoms): 1,532 to 10,243 s each on 16 vCPUs (AMD EPYC, Intel Xeon).", "HSE06 single point in VASP, 4 runs (164 atoms): 1,679 to 2,540 s each on 16 vCPUs (AMD EPYC, Intel Xeon)."]}